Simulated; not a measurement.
{"formula": "NiS2", "space_group": "Pa-3", "property": "an error bar on a formation energy", "method": {"name": "BEEF-vdW's ensemble, starting from the crystal as relaxed in r²SCAN", "program": "VASP 6.6.1", "settings": {"compare": "elements"}, "run_in": "BEEF-vdW", "as_run": ["Energies in BEEF-vdW, by VASP. Each spread is one standard deviation over its ensemble of functionals, with the structures and densities held.", "The crystal was relaxed again in BEEF-vdW, from its ground state's magnetic order, and its volume grew by 2.0%."], "by_quantity": ["formation energy: BEEF-vdW, with its ensemble's spread"], "in_general": "The crystal, its elements and competing phases are relaxed in BEEF-vdW, a trained functional with an ensemble of variants (Wellendorff et al., 2012). Of our 124 nonmagnetic compounds, 65% had a measured enthalpy within one spread. BEEF-vdW's formation enthalpies were 0.18 eV per atom too shallow for insulators, 0.12 for carbides, nitrides and borides, and about right for intermetallics. The spread misses errors that all variants share, as in NiO. VASP gives the energies, their parts, forces and stresses, and ASE makes the ensemble's members from the parts. Our own scripts step the structures to their minima, take differences between phases, and work out the members' spread and shares."}, "notes": ["Energies in BEEF-vdW, by VASP. Each spread is one standard deviation over its ensemble of functionals, with the structures and densities held.", "It wasn't set against any competing phase.", "All the ensemble's functionals are GGAs, so its spread leaves out what a U or exact exchange would do to d or f electrons with moments. Our 124 test compounds had no moments."], "values": {"formation_energy_in_BEEF-vdW_in_eV_per_atom": -0.22, "spread_of_the_formation_energy_over_BEEF-vdW's_ensemble_in_eV_per_atom": 0.101}, "structure": {"cell": {"a": 5.695}, "sites": [["Ni", "4a", 0, 0, 0], ["S", "8c", 0.3953, 0.3953, 0.3953]], "relaxed_in": "r²SCAN", "starting_structure": "a measured one from the Crystallography Open Database"}, "notes_on_the_results": {"notes": ["The crystal was relaxed again in BEEF-vdW, from its ground state's magnetic order, and its volume grew by 2.0%.", "Formation energy: −0.220 eV per atom, with a spread of 0.101, from ferromagnetic fcc Ni (space group Fm-3m) and orthorhombic S₈ (space group Fddd)."], "on_the_method": {"uncertainty_of_the_calculation": {"formation energy": "0.1 eV per atom"}}}, "run_times": {"this_calculation": ["VASP, BEEF-vdW single point, 2 runs (24 atoms, spin-polarised): 2.0 min (16 k-points, light settings) and 8.4 min (5×5×5 k-mesh) on 32 vCPUs.", "The learned potential PET-OMat, finite-difference Hessian to precondition DFT's relaxation (24 atoms): 10 s on 4 vCPUs (Intel Xeon).", "VASP, BEEF-vdW relaxation (24 atoms, 4×4×4 k-mesh, spin-polarised, 4 steps): 16 min on 32 vCPUs (Intel Xeon).", "VASP, BEEF-vdW single point with its error ensemble, 2 runs: 2.8 min (32 atoms, 32 k-points) and 9.4 min (24 atoms, 5×5×5 k-mesh, spin-polarised) on 32 vCPUs (AMD EPYC).", "VASP, BEEF-vdW single point with its error ensemble (1 atom, 21×21×21 k-mesh, spin-polarised): 40 s on 16 vCPUs (AMD EPYC).", "Together these used 21 vCPU-hours."]}}